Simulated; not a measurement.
{"fragment": "cyclo[CH(CH2CH3)CH2CH2CH2CH2]", "formula": "C7H14", "face": "CoSi₂(110)", "about": "Part of a network of reactions for the thermal atomic layer deposition of CoSi2 on itself. The slab was cut from the crystal at rev-vdW-DF2's lattice (a = 5.349 Å), and is 7.6 Å thick, with its lowest 60% of atoms held and Co and Si outermost. In rev-vdW-DF2 its surface energy is 16% above that of the lowest face that was tried, (111), at chemical potentials midway between those of the film's equilibria with its two neighbouring solids. In rev-vdW-DF2's tests of this slab with Cl, CO and an adatom, a finer k-mesh than the energies' moved an energy of adsorption by up to 0.03 eV (1.8%), a wider cell (where the site was the same) by 0.02 eV (1.3%), and more held layers by 0.03 eV (1.8%), where the percentages are of those energies' mean size.", "method": "Plane-wave PAW DFT. rev-vdW-DF2 made the structures and vibrations, from starts that learned potentials proposed, and r²SCAN+rVV10, optB88-vdW and RPBE are single points on those structures. optB88-vdW is close kin to rev-vdW-DF2, so their agreement shows little, and RPBE has no dispersion, so it binds large fragments too weakly. A star marks what is adsorbed. Each fragment is alone in its cell on a clean face, where a film that grows is crowded and rough. Energies are electronic, with no zero-point energy unless they say so. The slab is Co30Si60, with its lowest 54 atoms held, in a cell of 1.21 nm² by 25 Å, with a dipole correction. Its k-mesh is 2×2 shifted for structures and 3×3 shifted for energies, which are extrapolated from a Gaussian smearing of 0.2 eV. Each energy had a search for lower electronic states. rev-vdW-DF2's also tested for a magnet, and the other methods have spin only where it found one. Free molecules and solids were relaxed in rev-vdW-DF2 too, in cells and meshes of their own, and each method has one cutoff for them and the slab. Atoms count as bonded within 1.22 times the sum of their covalent radii plus 0.1 Å, and hollows of different stacking aren't told apart. Wavenumbers are with the slab held still, so by the reduced mass the stretch of a bond to one of its atoms is too low, by up to about half where that atom is much the lighter.", "search": "The learned potential PET-MAD relaxed 112 starts, which were made by docking it at random sites. It then tried 96 changes to the lowest. Another learned potential relaxed 144 more starts. DFT relaxed 4 of the proposed structures.", "known_errors": ["Against 9 binding energies of H, O and small molecules on Ru, Rh and Ir, derived from measurements, the mean absolute error was 0.33 eV (29% of the mean size) in rev-vdW-DF2, 0.49 (43%) in r²SCAN+rVV10, 0.33 (29%) in optB88-vdW and 0.29 (25%) in RPBE. In rev-vdW-DF2, all of them were too strong. RPBE's error is mostly that of NH₃ and two alkanes, which it binds too weakly or not at all. In rev-vdW-DF2, 7 differences between them of over 0.2 eV (0.61 on average) were 25% off, and 100% had the right sign. So rev-vdW-DF2 missed our pass mark (0.2 eV and 25%, with differences under 50% off and 85% right in sign). Trends between faces are barely tested. No measured case had a halogen, a precursor or a large ligand, or was on Mo or a compound.", "A random 75 early fragments were searched again, about three times as hard and from another seed. In rev-vdW-DF2 that found a state over 0.1 eV lower (3% of a mean formation energy) in 6 of them, by at most 0.8 eV. The larger ones among them had had about 50 to 65 starts on PET-MAD, where later ones have 112."], "adsorption_energy_eV": {"reaction": "cyclo[CH(CH2CH3)CH2CH2CH2CH2](g) → cyclo[CH(CH2CH3)CH2CH2CH2CH2]*", "rev-vdW-DF2": -0.69, "r²SCAN+rVV10": -0.78, "optB88-vdW": -0.81, "RPBE": 0.37, "range": "1.18 eV, 178% of their mean size (0.12 eV without RPBE)", "signs": "differ, but only by RPBE's"}, "formation_energy_eV": {"reaction": "7 CH4(g) → cyclo[CH(CH2CH3)CH2CH2CH2CH2]* + 7 H2(g)", "rev-vdW-DF2": 3.95, "r²SCAN+rVV10": 4.49, "optB88-vdW": 3.85, "RPBE": 6.04, "range": "2.19 eV, 48% of their mean size (0.64 eV without RPBE)", "signs": "agree"}, "desorption": {"about": "Whole, by detailed balance with an ideal gas, assuming that every collision sticks with no barrier, on 15 sites a nm². It may react sooner. The adsorbate's atoms vibrate harmonically on a rigid slab, with imaginary modes and those under 50 cm⁻¹ raised to that, which understates the entropy of what is loosely bound.", "°C": [200, 300, 400], "rev-vdW-DF2_zero_point_change_on_adsorbing_eV": -0.04, "free_energy_of_adsorption_at_10_Pa_eV": {"rev-vdW-DF2": [0.59, 0.85, 1.12], "r²SCAN+rVV10": [0.49, 0.76, 1.02], "optB88-vdW": [0.47, 0.73, 0.99]}, "log10_rate_constant_per_s": {"rev-vdW-DF2": [10.2, 11.4, 12.2], "r²SCAN+rVV10": [9.2, 10.5, 11.5], "optB88-vdW": [8.9, 10.3, 11.3], "range": [1.3, 1.1, 0.9]}, "unbound_at_this_structure_or_too_weakly_bound_for_a_rate_in": ["RPBE"]}, "in_rev-vdW-DF2": {"bonded": "no bond to the slab", "bonds_to_the_slab_Å": "none, and the nearest contact is 2.03 Å", "own_bonds_Å": {"C1–C5": 1.52, "C5–C8": 1.53, "C8–C10": 1.55, "C10–C13": 1.55, "C13–C16": 1.54, "C8–C19": 1.53, "C16–C19": 1.52}, "bader_charge_e": -0.04, "bader_charges_e": {"C1": 0.02, "C5": 0.06, "C8": 0.04, "C10": 0.02, "C13": 0.03, "C16": 0.03, "C19": 0.03}, "work_function_eV": {"clean": 5.09, "with_it": 4.62}, "largest_move_of_a_slab_atom_Å": 0.1, "wavenumbers_cm-1": "39 45 60 74 85 94 129 144 204 227 271 386 412 527 591 743 747 792 836 882 900 918 929 962 1001 1012 1022 1086 1113 1149 1162 1175 1210 1227 1240 1257 1270 1277 1293 1317 1330 1336 1360 1392 1422 1425 1429 1434 1449 2591 2759 2854 2904 2913 2924 2930 2934 2953 2957 2965 2975 2992 3012", "poses_and_their_eV_above_it_on_the_structures_mesh": [["no bond to the slab", 0.0], ["no bond to the slab", 0.04]], "structure_Å": "C1 0.00 0.00 3.34; H2 -0.38 1.00 3.58; H3 0.13 -0.03 2.24; H4 1.01 -0.10 3.78; C5 -0.94 -1.11 3.80; H6 -0.50 -2.09 3.54; H7 -1.02 -1.09 4.90; C8 -2.34 -1.01 3.20; H9 -2.24 -1.03 2.10; C10 -3.14 0.26 3.59; H11 -2.93 1.10 2.90; H12 -2.84 0.60 4.59; C13 -4.64 -0.15 3.57; H14 -5.09 -0.01 4.57; H15 -5.23 0.46 2.87; C16 -4.66 -1.64 3.19; H17 -4.76 -1.73 2.07; H18 -5.51 -2.20 3.60; C19 -3.28 -2.16 3.58; H20 -3.25 -2.33 4.67; H21 -3.02 -3.11 3.09"}, "run_times": ["a search for a fragment's poses with the learned potential PET-MAD (111 atoms): 989 s on 16 vCPUs (Intel Xeon).", "relaxations with a learned potential, and not DFT (111 atoms): 33 s on one shared H100.", "rev-vdW-DF2 relaxation of a slab, 5 runs (90 to 111 atoms): 25 to 499 s each on 16 vCPUs (AMD EPYC, Intel Xeon).", "rev-vdW-DF2 single point on a slab, with a search for lower electronic states, 3 runs (90 to 111 atoms): 59 to 566 s each on 16 vCPUs (AMD EPYC, Intel Xeon).", "r²SCAN+rVV10 single point on a slab, with a search for lower electronic states, 2 runs (90 to 111 atoms): 132 to 191 s each on 16 vCPUs (AMD EPYC).", "optB88-vdW single point on a slab, with a search for lower electronic states, 2 runs (90 to 111 atoms): 100 to 154 s each on 16 vCPUs (AMD EPYC, Intel Xeon).", "RPBE single point on a slab, with a search for lower electronic states, 2 runs (90 to 111 atoms): 38 to 58 s each on 16 vCPUs (AMD EPYC, Intel Xeon).", "rev-vdW-DF2 force constants of an adsorbate by finite differences in the DFT code, 4 runs (111 atoms): 597 to 973 s each on 16 vCPUs (AMD EPYC, Intel Xeon)."]}